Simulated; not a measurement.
{"formula": "TiCo4Ga", "space_group": "F-43m", "property": "relaxed structure and formation energy", "method": {"name": "r²SCAN", "program": "dft", "known_error": "On magnetic metals in our tests, it missed measured formation enthalpies by 0.08 eV per atom and volumes by 2% on average. Its competing phases and elements may have used any of our builds. Put on one zero, their energies agreed within 0.13 meV per atom in nine of ten, but about one magnetic run in fifty ended in another state."}, "notes": ["A learned potential took the relaxation's first steps, and DFT finished it. No distortion of lower symmetry was looked for, except any that an order of spins or orbitals brings, so the crystal may be unstable against one.", "The hull is built from a list of measured and predicted phases of these elements, in the same method. Most of those were relaxed by a learned potential and then loosely by DFT, which in a few left the potential's cell as it was.", "In our tests the cohesive energies of 22 transition metals missed by 0.4 eV per atom on average, and a compound carries its elements' errors in proportion.", "The states at the Fermi level are averaged over about 0.1 eV.", "The formation energy is relative to ω-Ti (lower in r²SCAN than its usual form), ferromagnetic fcc Co (lower in r²SCAN than its usual form) and α-Ga.", "Our list of phases has no other structure of this formula, so none was compared.", "r²SCAN puts the magnetic metals Cr, Fe and Co too low in energy beside many of their compounds, so one that has been made can seem unstable, most of all where that element is among its competing phases. In our tests, the formation energies of CoSb, Co₂P, Zr₂Co, HfCo₂, FeGe, FeSi and Cr₃Si lay about 0.1 to 0.2 eV per atom above measured ones, but those of Pt's alloys with Cr or Fe (CrPt₃, FePt, FePt₃ and Fe₃Pt) lay about as far below.", "r²SCAN can give a metal moments that are too large, or that the real one lacks, and can choose the wrong order."], "structure": {"cell": {"a": 6.665}, "sites": [["Ti", "4a", 0, 0, 0], ["Co", "16e", 0.6253, 0.6253, 0.6253], ["Ga", "4c", 0.25, 0.25, 0.25]], "relaxed_in": "r²SCAN", "before_relaxation": {"source": "a calculated one from the Alexandria database", "space_group": "F-43m", "cell": {"a": 6.631}, "sites": [["Ti", "4a", 0, 0, 0], ["Co", "16e", 0.6245, 0.6245, 0.6245], ["Ga", "4c", 0.25, 0.25, 0.25]]}}, "values": {"formation_energy_eV_per_atom": -0.161, "energy_above_hull_meV_per_atom": 178, "cohesive_energy_eV_per_atom": 4.57, "band_gap_eV": 0.0, "states_at_fermi_level_per_eV_per_atom": 1.36, "unenhanced_sommerfeld_coefficient_mJ_per_K2_per_mol_of_atoms": 3.21, "density_g_per_cm3": 7.93, "volume_Å3_per_atom": 12.34, "magnetic_order": "ferrimagnetic", "kind_of_order_is_decided_in_this_method": true, "net_moment_μB_per_formula_unit": 5.96, "dimensions_of_bonding": 3, "is_polar": false, "nearest_neighbours_Å": {"Co–Co": 2.35, "Co–Ga": 2.76, "Ti–Co": 2.76}, "neighbours": {"Ti": "12 Co at 2.76 Å and 4 Ga at 2.89 Å", "Co": "6 Co (3 at 2.35 and 3 at 2.36 Å), 3 Ti at 2.76 Å and 3 Ga at 2.76 Å [icosahedron]", "Ga": "12 Co at 2.76 Å and 4 Ti at 2.89 Å"}, "lowest_mixture_of_other_formulas": [{"formula": "Co2TiGa", "space_group": "Fm-3m", "share_of_atoms": 0.667, "formation_energy_eV_per_atom": -0.509, "structure_is_from": "the Materials Project"}, {"formula": "Co", "share_of_atoms": 0.333}], "energy_above_that_mixture_meV_per_atom": 178}, "run_times": {"relaxation_and_ground_state": ["The learned potential PET-OMat, first guess at the structure, which DFT may not use (6 atoms): 7 s on 4 vCPUs (AMD EPYC).", "r²SCAN single point (6 atoms, 5×5×5 k-mesh, spin-polarised): 17 s on 4 vCPUs (Intel Xeon).", "r²SCAN relaxation (6 atoms, 8×8×8 k-mesh, spin-polarised, 9 steps): 28 s on 4 vCPUs (Intel Xeon).", "r²SCAN relaxation, 3 runs (spin-polarised): from 19 s (6 atoms, 8×8×8 k-mesh, 2 steps) to 31 s (12 atoms, 256 k-points, 6 steps) on 16 vCPUs (Intel Xeon), summing to 76 s.", "r²SCAN single point, 11 runs: from 8 s (6 atoms, 9×9×9 k-mesh, light settings) to 45 s (6 atoms, 9×9×9 k-mesh, spin-polarised, light settings) on 4 vCPUs (Intel Xeon), summing to 5.2 min.", "r²SCAN single point, 5 runs (12 atoms, spin-polarised): from 12 s (432 k-points, light settings) to 30 s (864 k-points) on 16 vCPUs (Intel Xeon), summing to 1.7 min.", "r²SCAN single point with band energies (6 atoms, 12×12×12 k-mesh, bands at 108 k-points, spin-polarised): 50 s on 4 vCPUs (Intel Xeon).", "Together these used 75 vCPU-minutes."]}}